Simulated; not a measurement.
{"formula": "VW2MnB4", "space_group": "Pmm2", "property": "Bader charges", "method": {"name": "r²SCAN, with Bader's analysis of the density", "program": "our DFT code", "known_error": "In our tests on over 100 crystals, our DFT code's and VASP's mean charges of an element differed by 0.01 e in the median, and by about 0.3 e at most, in perchlorates, where our DFT code's match a calculation with all the electrons."}, "notes": ["Sites are numbered by element in the order of the structure's list, and are given only where an element's atoms differ by 0.05 e or more.", "A Bader charge is not an oxidation state: in a salt it's usually smaller, and in an alloy it also counts how the atoms share the space.", "Our own script averages the atoms' charges, and gives any maximum of the density on a bond between two like atoms of a non-metal or metalloid to those atoms.", "Electrons between the atoms, as in an electride, count as an atom's unless the density has a maximum there.", "The values leave out spin–orbit coupling.", "The remaining notes are on the crystal's structure and ground state.", "r²SCAN can give a metal moments that are too large, or that the real one lacks, and can choose the wrong order."], "structure": {"cell": {"a": 3.025, "b": 3.112, "c": 8.174}, "sites": [["V", "1a", 0, 0, 0], ["W", "1b", 0, 0.5, 0.4871], ["W", "1d", 0.5, 0.5, 0.7913], ["Mn", "1c", 0.5, 0, 0.2735], ["B", "1a", 0, 0, 0.7023], ["B", "1b", 0, 0.5, 0.2031], ["B", "1c", 0.5, 0, 0.5721], ["B", "1d", 0.5, 0.5, 0.0794]], "relaxed_in": "r²SCAN", "starting_structure": "a calculated one, made by putting other elements into a structure from the Materials Project or the Crystallography Open Database and relaxing it with the learned potential PET-OMat"}, "values": {"mean_charges_e": {"V": 1.18, "W": 0.75, "Mn": 0.74, "B": -0.85}, "charges_of_unlike_sites_e": {"W1": 0.81, "W2": 0.69, "B1": -0.86, "B2": -0.8, "B3": -0.83, "B4": -0.93}, "mean_basin_volumes_Å3": {"V": 8.5, "W": 13.1, "Mn": 9.2, "B": 8.2}}, "ground_state": {"method": "r²SCAN", "program": "our DFT code", "energy_above_hull_meV_per_atom": 18, "magnetic_order": "ferromagnetic"}, "run_times": {"this_property": ["Our DFT code, r²SCAN single point with Bader charges (8 atoms, 1,152 k-points, spin-polarised): 47 s on 16 vCPUs (AMD EPYC)."]}}